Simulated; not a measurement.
{"material": "amorphous Si₉₀Mg₁₀ oxynitride with 25% N", "nominal_atomic_percent": {"Mg": 3.72, "N": 15.7, "O": 47.11, "Si": 33.47}, "how_its_cells_were_made": "The learned potential PET-MAD-S 1.6 cooled 6 melts of about 102 atoms (starting temperature 3900 to 4400 K) at 86 to 97 K/ps, with its pressure corrected to DFT's, to 45% of their starting temperature, and then to 300 K in a few ps. VASP, in r²SCAN+rVV10 without spin, then relaxed each glass's atoms and volume at 0 K. Springs kept the hot anions from pairing. So fast a quench leaves more disorder than a real glass has, and the composition may really crystallise or unmix.", "cell": "Number 1 of 6. One cell's values scatter about the glass's.", "atoms_in_the_cell": {"Mg": 4, "N": 16, "O": 48, "Si": 34}, "structure": {"method": "A learned potential's quench, last relaxed in r²SCAN+rVV10 by our DFT code.", "cubic_cell_side_angstrom": 11.345, "positions_angstrom": {"Mg": [[10.19, 9.65, 5.76], [11.0, 2.62, 1.13], [7.78, 8.18, 4.8], [8.5, 5.33, 1.37]], "N": [[3.01, 7.82, 10.51], [4.64, 5.55, 0.19], [5.1, 11.04, 3.0], [2.18, 9.74, 8.39], [7.02, 8.97, 3.13], [1.9, 5.18, 10.69], [7.46, 8.58, 6.89], [11.29, 0.44, 1.01], [2.58, 2.84, 6.14], [0.6, 10.7, 5.78], [4.3, 0.22, 9.01], [1.14, 7.08, 8.65], [3.96, 5.43, 2.99], [11.27, 2.01, 6.31], [10.62, 5.12, 9.34], [3.68, 0.5, 5.32]], "O": [[9.75, 8.43, 4.32], [3.82, 7.44, 8.11], [10.4, 5.58, 4.32], [11.08, 9.09, 7.46], [8.71, 7.15, 2.28], [11.13, 6.99, 2.33], [7.32, 8.46, 0.45], [2.04, 7.23, 3.92], [10.56, 6.7, 6.74], [5.73, 3.94, 2.45], [5.86, 10.11, 5.38], [1.32, 1.45, 4.11], [8.2, 6.39, 5.71], [1.84, 1.01, 8.06], [8.18, 6.1, 8.33], [4.83, 0.49, 0.43], [5.08, 2.48, 7.35], [7.56, 0.44, 3.75], [8.57, 1.95, 5.86], [9.61, 4.25, 6.33], [3.49, 2.67, 3.5], [0.85, 3.39, 8.4], [1.29, 5.01, 2.8], [9.61, 2.68, 8.32], [8.45, 10.67, 5.87], [7.35, 10.97, 1.38], [9.92, 7.61, 9.29], [3.83, 4.88, 7.37], [6.23, 1.55, 9.58], [2.06, 0.13, 10.53], [3.99, 6.92, 5.59], [1.9, 8.39, 6.2], [9.13, 10.36, 11.05], [4.95, 3.93, 5.18], [3.64, 9.25, 4.36], [3.93, 9.43, 1.19], [5.97, 6.26, 7.12], [10.2, 4.37, 1.99], [10.78, 2.72, 10.67], [2.61, 0.25, 1.76], [6.49, 10.4, 10.3], [10.11, 9.41, 1.93], [1.36, 9.49, 0.73], [8.54, 5.84, 10.96], [6.5, 6.35, 1.97], [2.55, 7.05, 1.41], [6.54, 0.11, 7.43], [10.13, 0.56, 4.28]], "Si": [[4.11, 3.51, 6.53], [11.08, 5.42, 2.86], [5.17, 5.36, 1.71], [4.39, 6.37, 7.06], [2.69, 8.55, 0.64], [7.42, 6.93, 7.17], [5.43, 0.32, 10.31], [0.22, 0.8, 5.11], [0.87, 5.68, 9.57], [1.49, 11.16, 0.66], [3.19, 6.14, 11.11], [10.22, 10.57, 0.86], [7.55, 10.02, 0.08], [2.83, 1.76, 4.72], [4.49, 10.64, 4.59], [7.21, 7.83, 1.94], [2.47, 6.15, 2.83], [10.75, 3.38, 9.26], [2.93, 7.99, 5.04], [9.71, 5.73, 5.78], [2.62, 11.3, 9.0], [4.53, 3.91, 3.6], [1.36, 2.35, 7.24], [6.96, 10.15, 6.57], [10.0, 8.04, 2.79], [8.63, 0.66, 4.9], [1.24, 9.7, 6.92], [5.5, 1.16, 8.14], [10.97, 7.58, 8.05], [9.22, 6.13, 9.58], [6.75, 10.64, 2.87], [4.13, 11.01, 1.64], [9.76, 2.7, 6.7], [2.56, 8.1, 8.9]]}}, "density": {"method": "The volume that VASP's r²SCAN+rVV10 gave after the learned potential's quench.", "known_error": "It was 4% from the measured density (root mean square) in 45 oxide glasses and dense films.", "g_per_cm3": 2.32}, "thermal_conductivity": {"method": "Calculated by the harmonic theory of Allen and Feldman, in r²SCAN+rVV10 without spin, by our plane-wave PAW DFT code. That relaxed the cell's atoms again at its volume, to 0.003 eV/Å, and found its force constants by perturbation theory, at 500 eV and Γ. They were interpolated to 4×4×4 wavevectors, with the long-ranged forces of the Born charges. A mode's diffusivity sums its couplings to the others by the heat flux, and we gave that sum's delta function a Gaussian's standard deviation of 1.5 meV, which is four spacings of the lower half of the modes. The modes have Bose–Einstein statistics, and the structure is frozen at every temperature. Anharmonicity, the long free paths of sound waves, any electrons' heat and a film's interfaces are left out.", "known_error": "It usually reads low, and it failed its check on films. For about 55 bulk oxide glasses at room temperature, it gave a median 0.8 of the measured value, and 0.65 to 1.1 for eight in ten. About a quarter of those were measured as diffusivities, which we multiplied by our own heat capacities. For 19 oxide and nitride films the median was 0.8 too, but that range was 0.5 to 1.6, and it predicted the changes between one laboratory's films no better than assuming none. In–Zn and In–Ga–Zn oxides read 0.45 to 0.75, and no oxide of Hf or Zr could be checked. Other temperatures are nearly unchecked, and the cold values can be much lower still, as Si₃N₄'s was at 100 K.", "at_300_k_w_per_m_k": 0.899, "along_x_y_and_z_at_300_k_w_per_m_k": [0.917, 0.936, 0.844], "by_temperature_w_per_m_k": {"100 K": 0.426, "150 K": 0.609, "200 K": 0.738, "250 K": 0.83, "300 K": 0.899, "400 K": 0.994, "500 K": 1.05, "600 K": 1.09}}, "dielectric_response": {"method": "Perturbation theory in r²SCAN+rVV10 by our DFT code, on a shifted 2×2×2 mesh, with the ions' part from the harmonic modes at Γ. One soft mode can dominate that part in a cell.", "known_error": "These weren't themselves checked against measurements. In 356 oxide cells both constants were a median 2% above those of a method in VASP, whose static constant erred by about 25% against measured oxides. That one was 1.6 to 1.8 times too high for five of nine films with much La or Zr, and only 0.4 to 0.6 of the four highest measured constants, those of Nb₂O₅, SrTa₂O₆, LaLuO₃ and a bismuth borate.", "electronic_dielectric_constant": 2.49, "static_dielectric_constant": 5.24, "mean_born_charges_e": {"Mg": 2.0, "N": -1.98, "O": -1.71, "Si": 3.11}}, "run_times": ["r²SCAN+rVV10 relaxation, perturbation theory with a field and Allen–Feldman sums in our DFT code (102 atoms): 446 s on 16 vCPUs (AMD EPYC)."]}